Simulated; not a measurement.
{"formula": "RbTaS3", "space_group": "P2_1/m", "property": "spin–orbit splittings at the band edges", "method": {"name": "r²SCAN with spin–orbit coupling", "program": "dft", "known_error": "In our tests on 11 semiconductors with no atom heavier than tellurium, r²SCAN's split-off energies were typically 5% under the measured ones (in Carrier and Wei, arXiv:cond-mat/0403409), while its gaps are usually too narrow, and its spin splittings have had only one test against measurement (Sakano et al., arXiv:1205.3005)."}, "notes": ["The bands, and so the gap, were made self-consistent with spin–orbit coupling, with no atom moved.", "The crystal has an inversion, which with time reversal keeps every level twofold, so no band's spins are split.", "Coordinates of k are in the reciprocal axes of the conventional cell."], "caution": "The crystal's structure or ground state is in some doubt; see the notes after the results.", "values": {"r²SCAN_gap_without_the_coupling_eV": 1.01, "r²SCAN_gap_with_the_coupling_eV": 1.01, "valence_top_at": "near k = (0.33, 0, −0.42)", "conduction_bottom_at": "zone-boundary point k = (0, 0, 0.5)", "valence_spin_splitting_meV": 0, "valence_spin_splitting_coefficient_α_eV_Å": 0, "conduction_spin_splitting_meV": 0, "conduction_spin_splitting_coefficient_α_eV_Å": 0}, "structure": {"cell": {"a": 6.543, "b": 6.551, "c": 6.307, "beta": 97.37}, "sites": [["Rb", "2e", 0.132, 0.25, 0.3318], ["Ta", "2e", 0.5827, 0.25, 0.947], ["S", "2e", 0.8796, 0.25, 0.8149], ["S", "4f", 0.3787, 0.508, 0.7556]], "relaxed_in": "r²SCAN+rVV10", "starting_structure": "a calculated one from the Alexandria database"}, "ground_state": {"method": "r²SCAN+rVV10", "program": "dft", "energy_above_hull_meV_per_atom": 5, "magnetic_order": "none"}, "notes_on_the_results": {"notes": ["Without the coupling, neither edge is a threefold level that lies clear of the other bands, so no split-off energy is given.", "The remaining notes are on the crystal's structure and ground state.", "The crystal's relaxation moved far from the starting structure.", "The crystal lies 5 meV per atom above another structure of this formula, one built by analogy with a form of CsTaS₃, in space group Pnma.", "At its size, the gap in r²SCAN+rVV10 is typically 20 to 40% too narrow, by our tests, and can be under half the real one."]}, "run_times": {"this_property": ["r²SCAN single point, 2 runs (10 atoms): 5 s (36 k-points) and 12 s (144 k-points) on 4 vCPUs (AMD EPYC).", "r²SCAN single point with band energies (10 atoms, 36 k-points, bands at 100 k-points): 4 s on 16 vCPUs (AMD EPYC).", "r²SCAN single point with band energies (10 atoms, 36 k-points, bands at 35 k-points): 9 s on 4 vCPUs (AMD EPYC).", "r²SCAN+SOC single point with band energies (10 atoms, 36 k-points, with a search for the band edges over many further k-points): 12 s on 16 vCPUs (AMD EPYC).", "Together these used 6.0 vCPU-minutes."]}}